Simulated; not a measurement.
{"formula": "KGe2N3", "space_group": "Cmc2_1", "property": "electric field gradients and quadrupole couplings", "method": {"name": "r²SCAN", "program": "dft", "known_error": "In our tests on 74 crystals, 83 quadrupole couplings of various elements lay typically 10% from the measured ones, and within 25% four times in five, though small ones can be far off."}, "notes": ["The gradients are for atoms at rest. Vzz is the tensor's principal value of largest size. A coupling is the size of eQVzz/h, for the isotope's tabulated quadrupole moment Q (Stone, IAEA, INDC(NDS)-0833, 2021). A site's number counts its element's sites in the structure's order.", "The remaining notes are on the crystal's structure and ground state.", "One of its competing phases is an azide, and r²SCAN makes azides too stable beside N₂. So an azide can seem stable though the real one would release energy by giving off N₂.", "The gap in r²SCAN is typically 20 to 30% too narrow, by our tests."], "values": {"sites": {"K": {"Vzz_1e21_V_per_m2": 1.81, "asymmetry": 0.31, "isotope": "39K", "quadrupole_coupling_size_MHz": 2.63, "highest_NQR_line_MHz": 1.34}, "Ge": {"Vzz_1e21_V_per_m2": -7.7, "asymmetry": 0.26, "isotope": "73Ge", "quadrupole_coupling_size_MHz": 36.5, "highest_NQR_line_MHz": 6.05}, "N1": {"Vzz_1e21_V_per_m2": 7.37, "asymmetry": 0.14, "Vzz_axis": "along a", "isotope": "14N", "quadrupole_coupling_size_MHz": 3.64, "highest_NQR_line_MHz": 2.86}, "N2": {"Vzz_1e21_V_per_m2": -7.62, "asymmetry": 0.08, "Vzz_axis": "at 86° to its shortest bond (to Ge)", "isotope": "14N", "quadrupole_coupling_size_MHz": 3.77, "highest_NQR_line_MHz": 2.9}}}, "structure": {"cell": {"a": 9.997, "b": 5.954, "c": 5.262}, "sites": [["K", "4a", 0, 0.1541, 0], ["Ge", "8b", 0.1735, 0.3565, 0.48], ["N", "4a", 0, 0.2991, 0.5128], ["N", "8b", 0.2359, 0.3821, 0.144]], "relaxed_in": "r²SCAN", "starting_structure": "a calculated one from the Materials Project"}, "ground_state": {"method": "r²SCAN", "program": "dft", "energy_above_hull_meV_per_atom": 0, "magnetic_order": "none"}, "notes_on_the_results": {"notes": ["By Löwdin's projections, N1's p orbital along the axis of Vzz holds 1.28 electrons, and the two across it 1.66 each on average; N2's p orbital along the axis of Vzz holds 1.74 electrons, and the two across it 1.36 each on average. These counts move charge from anions to cations, so they compare only between sites with like neighbours, and to about 0.03 electron. In our tests such counts followed large changes of a gradient, but not always those of about 10%."]}, "run_times": {"this_property": ["r²SCAN single point with electric field gradients (12 atoms, 240 k-points): 10 s on 4 vCPUs (AMD EPYC).", "r²SCAN single point (12 atoms, 240 k-points): 19 s on 4 vCPUs (AMD EPYC).", "Together these used 1.9 vCPU-minutes."]}}